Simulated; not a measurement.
{"formula": "Ag3Pd3GaO8", "space_group": "C2/m", "property": "magnetic ground state among collinear orders", "method": {"name": "r²SCAN", "program": "dft", "known_error": "On oxides and halides that come out as metals without a U in our tests, it told rightly whether a magnet has a net moment or is an antiferromagnet in 25 of 44, and gave moments to 32 of 38 that have no magnetic order. Its competing phases and elements may have used one too. Put on one zero, their energies agreed within 0.13 meV per atom in nine of ten, but about one magnetic run in fifty ended in another state."}, "notes": ["The moments are spins alone, and a site's is that within a sphere whose radius is about 0.4 of its atom's shortest bond.", "A label such as Pd2 counts that element's sites, in the structure's order.", "Without a U, r²SCAN can turn an insulating oxide or halide with moments into a metal.", "r²SCAN can give a metal moments that are too large, or that the real one lacks, and can choose the wrong order."], "caution": "Some of these results are doubtful; see the notes after them.", "values": {"magnetic_order": "antiferromagnetic", "kind_of_order_is_decided_in_this_method": true, "net_moment_μB_per_formula_unit": 0.0, "site_moments_μB": {"Pd2": [0.52, -0.52], "O1": [0.15, -0.15, 0.08, -0.08], "O3": [0.12, -0.12, 0.04, -0.04]}, "list_of_orders": [{"order": "spins opposed in half of the Pd2–Pd2 pairs at 3.04 Å, none at 5.44 Å and none at 6.49 Å", "energy_meV_per_magnetic_atom": -6.7}, {"order": "the ground state's order (spins opposed in half of the Pd2–Pd2 pairs at 3.04 Å, half at 5.44 Å and half at 6.49 Å)", "energy_meV_per_magnetic_atom": -5.9}, {"order": "spins opposed in all of the Pd2–Pd2 pairs at 3.04 Å, all at 5.44 Å and all at 6.49 Å", "energy_meV_per_magnetic_atom": -0.5}, {"order": "parallel spins", "energy_meV_per_magnetic_atom": 0}]}, "structure": {"cell": {"a": 10.784, "b": 6.118, "c": 7.216, "beta": 119.88}, "sites": [["Ag", "2a", 0, 0, 0], ["Ag", "4e", 0.25, 0.25, 0], ["Pd", "2c", 0, 0, 0.5], ["Pd", "4f", 0.25, 0.25, 0.5], ["Ga", "2d", 0, 0.5, 0.5], ["O", "4i", 0.0992, 0, 0.3298], ["O", "4i", 0.3857, 0, 0.6435], ["O", "8j", 0.1296, 0.2486, 0.6682]], "relaxed_in": "r²SCAN", "starting_structure": "a calculated one from the Alexandria database"}, "ground_state": {"method": "r²SCAN", "program": "dft", "energy_above_hull_meV_per_atom": 82}, "notes_on_the_results": {"notes": ["By their coarse meshes of k-points, the list's energies can be several meV off.", "Spins are opposed in half of the Pd2–Pd2 pairs at 3.06 Å. The spins form (1 1 −1) layers 2.3 Å apart, two up and two down.", "This is the lowest state found from 14 collinear starts. The list's distances and energies, per magnetic atom, are from rougher runs with fewer k-points, on the structure relaxed from parallel spins. With the two compared states relaxed and with the full k-points, this state lies 12.1 meV per magnetic atom below parallel spins. The order that is lowest in the list ends 5.2 meV per magnetic atom above this one. The list leaves out further states, from +0.9 up. The atoms that count as magnetic here are 2/3 of the Pd.", "In its magnetic order, a distortion strains the crystal by up to 1.0% and shifts atoms by up to 0.09 Å, which is averaged out in the structure that is given. Before that averaging, half of Pd2 has 6 O at 2.01 to 2.25 Å and half has 6 O (2 at 2.01, 2 at 2.10 and 2 at 2.21 Å)."]}}